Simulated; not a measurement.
{"reaction": "[Al(iPr)3]2 → 2 Al(iPr)3", "what": "Splitting the dimer of triisopropylaluminium, in the gas", "ligands": {"iPr": "isopropyl"}, "about": "Each species is calculated as one uncharged molecule in vacuum, in its lowest form found, whatever its form in a real solid, liquid or vapour. Molecules are chosen to fill series, and some have never been made.", "series": ["Splitting the dimer of M(iPr)3, in the gas", "Splitting the dimer of AlZ3, in the gas"], "method": {"program": "The DFT code, in Gaussian basis sets, with all electrons and scalar relativity (X2C).", "structures": "Shapes, conformers and spins were searched with the learned potential OrbMol-v2. The lowest few of each spin were then relaxed in PBE0-D3(BJ), which also gave the harmonic vibrations. That used x2c-TZVPPall on C and H, and the energies' basis on other atoms.", "energies": "Single points on those structures, each with a search for lower electronic states, in x2c-TZVPPall (quadruple zeta from K on) with added diffuse functions, and with no counterpoise correction. Open shells are unrestricted, and so is a singlet where that lowers it. Each species has the spin that is lowest in ωB97M-V, which is the main method. ωB97M(2) is a double hybrid.", "thermal_terms": "An ideal gas at 1 bar, of rigid rotors with PBE0-D3(BJ)'s unscaled harmonic vibrations. The entropy of modes under about 100 cm⁻¹ is damped by Grimme's formula. Only one conformer counts, so entropies and free energies of floppy molecules are rough. All the methods share these terms, and the spin–orbit shift.", "charges_and_bond_orders": "Intrinsic charges and spin populations come from the DFT code's own form of intrinsic atomic orbitals, and bond orders are Wiberg–Mayer indices in similar orbitals.", "spin_orbit_coupling": "Only degenerate radicals' first-order lowering is counted, from their PBE0 orbitals, or for a free atom from the DFT code's built-in PBE atom."}, "check_against_measurements": "On 20 measured enthalpies of splitting dimers (halides of Li, Na, K, Al, Ga, In, Sn and Fe, and Al2Me6), ωB97M-V is off by a mean of 5 kJ/mol (3.1%), and passes the marks that were set beforehand. Its changes between like molecules are 14% off, and 28 of the 28 clear ones have the right sign. The other methods' mean errors are PBE0-D3(BJ) 3.7%, r²SCAN-D4 3.7%, ωB97M(2) 2.9%, CCSD(T) 1.5% on 12. CCSD(T)'s leaves out 2 cases with a free Cu atom or opposed spins, withheld by a rule made after this check showed that such values can be far off.", "check_of_the_search": "Of 139 random reactions that were searched again, with 2.5 times the effort and other random starts, 0 of 263 species and 2 of 32 saddles came out over 4 kJ/mol lower. The largest fall in a barrier was 41 kJ/mol (13%). The reaction enthalpies moved by a mean of 0.1 kJ/mol (0.04%). That leaves out 1 whose repeat hadn't ended.", "products_less_reactants": {"enthalpy_at_298_K_kJ_per_mol": {"ωB97M-V": 94.5, "PBE0-D3(BJ)": 93.3, "r²SCAN-D4": 92.0, "ωB97M(2)": 82.7}, "agreement": "The 4 values agree on its sign. They span 12 kJ/mol, or 12% of ωB97M-V's.", "its_parts_kJ_per_mol": {"ωB97M-V electronic energy": 106.1, "spin–orbit shift": 0.0, "PBE0-D3(BJ) zero-point energy": -16.5, "heating to 298 K": 4.9}, "PBE0-D3(BJ)_entropy_at_298_K_J_per_mol_K": 273, "ωB97M-V_Gibbs_energy_at_1_bar_kJ_per_mol": {"298 K": 13, "500 K": -38, "700 K": -86}, "D3(BJ)_dispersion's_part_of_PBE0's_value_kJ_per_mol": 66.8}, "ceilings_on_the_rate": {"method": "A rough ceiling, as no path was searched: the equilibrium constant, times the rate at which the two products would rejoin if every collision of hard spheres 5 Å across did so, and at most kT/h. A barrier to rejoining, a change of spin or the need to line up makes the real rate lower, perhaps by powers of ten. It's the forward rate alone, in the high-pressure limit, so a small molecule at a reactor's pressure can be far slower, and a surface far faster. The rates aren't checked against measurements, and an error of 10 kJ/mol changes one 8-fold at 300 °C. The methods share their entropies, whose error can be tenfold too, and isn't in the spread.", "200 °C": {"log10_of_the_rate_per_s": {"ωB97M-V": 12.8, "PBE0-D3(BJ)": 12.9, "r²SCAN-D4": 13.0, "ωB97M(2)": 13.0}, "spread_across_methods_in_powers_of_ten": 0.2, "at the cap that kT/h sets": ["r²SCAN-D4", "ωB97M(2)"], "in_ωB97M-V": {"set_by": "the products' parting", "ΔH_kJ_per_mol": 92, "log10_of_the_prefactor_of_exp(−ΔH/RT)_per_s": 23.0}}, "300 °C": "In every method it's at the cap that kT/h sets, 10^13.1 per s, so the energies don't limit it.", "400 °C": "In every method it's at the cap that kT/h sets, 10^13.1 per s, so the energies don't limit it."}, "species": [{"species": "[Al(iPr)3]2", "name": "triisopropylaluminium dimer", "formula": "C18H42Al2", "spin": "singlet", "starts_relaxed": {"by the learned potential": 80, "by DFT, until clearly higher": 3}, "in_PBE0-D3(BJ)": {"bonds_to_the_centre": [{"ligand": "iPr", "count": 4, "distances_Å": {"Al–C": 1.998}, "bond_order": 0.79, "relaxed_force_constant_N_per_m": 197, "ligand's_intrinsic_charge_e": -0.35}, {"ligand": "iPr", "count": 2, "binds": "bridging", "distances_Å": {"Al–C": [2.126, 2.252]}, "sum_of_those_bonds'_orders": 0.83, "ligand's_intrinsic_charge_e": -0.24}], "angles_degrees": {"C–Al–C": [102, 103, 107, 110, 114, 119]}, "distance_between_the_centres_Å": 2.577, "bond_order_between_the_centres": 0.23, "centre's_charge_e": {"intrinsic": 0.93, "Bader": 2.31}, "dipole_moment_D": 0.84, "highest_filled_level_eV": -6.4, "orbital_gap_eV": 6.09, "zero_point_energy_kJ_per_mol": 1476.9, "entropy_at_298_K_J_per_mol_K": 778, "strongest_harmonic_infrared_bands_[cm⁻¹,km/mol]": [[417, 136], [3011, 524], [3030, 167], [3069, 159], [3076, 145]], "atoms_Å": "Al 0.000 0.000 0.000; C 2.193 1.722 0.939; C 1.053 1.696 -0.081; C 0.198 2.950 0.099; H 2.885 0.885 0.829; H 1.812 1.694 1.964; H 2.781 2.644 0.848; H 1.504 1.751 -1.080; H -0.336 2.945 1.055; H 0.816 3.856 0.090; H -0.548 3.065 -0.689; C 0.181 -2.867 -0.899; C 0.671 -1.492 -1.358; C 2.146 -1.311 -0.958; H -0.857 -3.058 -1.171; H 0.791 -3.664 -1.337; H 0.253 -2.966 0.185; H 0.726 -1.531 -2.461; H 2.741 -2.155 -1.322; H 2.580 -0.395 -1.355; H 2.277 -1.291 0.128; C -1.059 0.197 2.682; C -0.351 -0.821 1.784; C 0.891 -1.350 2.501; H -1.258 -0.221 3.676; H -0.449 1.093 2.834; H -2.020 0.522 2.276; H -1.031 -1.671 1.653; H 0.636 -1.727 3.499; H 1.370 -2.173 1.965; H 1.646 -0.572 2.641; Al -0.962 -0.316 -2.370; C -3.096 -0.571 -0.262; C -2.077 0.467 -0.736; C -2.782 1.516 -1.614; H -2.654 -1.332 0.382; H -3.549 -1.089 -1.108; H -3.908 -0.095 0.297; H -1.791 1.055 0.155; H -3.168 1.082 -2.541; H -3.647 1.931 -1.086; H -2.127 2.342 -1.890; C -0.937 1.505 -4.680; C -0.076 1.083 -3.488; C 1.305 0.671 -3.996; H -1.922 1.874 -4.387; H -0.451 2.303 -5.255; H -1.097 0.673 -5.373; H 0.062 1.967 -2.853; H 1.739 1.447 -4.638; H 2.014 0.493 -3.186; H 1.263 -0.243 -4.597; C -1.121 -2.463 -4.299; C -2.014 -1.742 -3.286; C -3.282 -1.253 -3.988; H -1.673 -3.250 -4.826; H -0.744 -1.778 -5.064; H -0.254 -2.941 -3.834; H -2.327 -2.482 -2.541; H -3.775 -2.075 -4.522; H -4.017 -0.841 -3.292; H -3.067 -0.479 -4.728"}}, {"species": "Al(iPr)3", "name": "triisopropylaluminium", "formula": "C9H21Al", "spin": "singlet", "starts_relaxed": {"by the learned potential": 32, "by DFT, until clearly higher": 2}, "in_PBE0-D3(BJ)": {"bonds_to_the_centre": [{"ligand": "iPr", "count": 3, "distances_Å": {"Al–C": 1.978}, "bond_order": 0.79, "relaxed_force_constant_N_per_m": 207, "ligand's_intrinsic_charge_e": -0.36}], "angles_degrees": {"C–Al–C": [119, 120]}, "centre's_charge_e": {"intrinsic": 1.09, "Bader": 2.26}, "dipole_moment_D": 0.14, "highest_filled_level_eV": -6.53, "orbital_gap_eV": 5.87, "zero_point_energy_kJ_per_mol": 730.2, "entropy_at_298_K_J_per_mol_K": 526, "strongest_harmonic_infrared_bands_[cm⁻¹,km/mol]": [[630, 157], [3006, 308], [3063, 106], [3071, 124], [3098, 123]], "atoms_Å": "Al 0.000 0.000 0.000; C -1.079 -0.621 2.599; C -1.261 -1.022 1.131; C -1.135 -2.534 0.968; H -1.787 -1.151 3.247; H -0.077 -0.868 2.965; H -1.232 0.449 2.762; H -2.278 -0.726 0.836; H -0.130 -2.882 1.227; H -1.835 -3.070 1.619; H -1.330 -2.859 -0.057; C 2.336 -0.175 -1.808; C 1.662 -0.866 -0.628; C 2.619 -0.947 0.567; H 1.714 -0.189 -2.707; H 3.289 -0.654 -2.066; H 2.558 0.873 -1.587; H 1.417 -1.895 -0.921; H 3.557 -1.447 0.297; H 2.191 -1.498 1.410; H 2.893 0.049 0.934; C -0.955 1.940 -1.857; C -0.362 1.893 -0.444; C -1.276 2.612 0.542; H -1.153 2.971 -2.174; H -1.912 1.410 -1.912; H -0.291 1.496 -2.605; H 0.599 2.422 -0.476; H -2.235 2.097 0.651; H -1.500 3.634 0.213; H -0.835 2.683 1.540"}}], "notes_on_the_results": {"remarks": ["The dimer is bridged by 2 iPr."]}, "run_times": ["search over shapes, conformers and spins, with the learned potential OrbMol-v2, 2 runs (31 to 62 atoms): 135 to 1,475 s each on 4 vCPUs (AMD EPYC, Intel Xeon).", "PBE0-D3(BJ) relaxations and vibrations, in the DFT code (62 atoms): 921 s on 32 vCPUs (AMD EPYC).", "single points in four functionals, with PBE0's charges and bond orders, in the DFT code (62 atoms): 300 s on 32 vCPUs (AMD EPYC).", "PBE0-D3(BJ) relaxations and vibrations, in the DFT code (31 atoms): 191 s on 16 vCPUs (Intel Xeon).", "single points in four functionals, with PBE0's charges and bond orders, in the DFT code (31 atoms): 99 s on 16 vCPUs (AMD EPYC)."]}